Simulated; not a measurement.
{"formula": "CsRb4Zn3F12", "space_group": "Im-3m", "property": "band gap", "method": {"name": "HSE06, without phonons or spin–orbit coupling", "program": "dft", "known_error": "In our tests HSE06 and r²SCAN disagreed on which magnets are half-metals, as on Co₂MnSi and Co₂FeSi, and we have no test of one spin's gap against measurement."}, "notes": ["HSE06 exaggerates a metal's splitting of the spins, and can make a half-metal of one that really has no such gap, or no moments.", "The calculation keeps the crystal's symmetry, so it could miss a gap that needs orbitals or charges to order, or atoms to pair.", "The remaining notes are on the crystal's structure and ground state.", "Without a U, r²SCAN can turn an insulating oxide or halide with moments into a metal.", "r²SCAN can give a metal moments that are too large, or that the real one lacks, and can choose the wrong order."], "caution": "The crystal's structure or ground state is in some doubt; see the notes after the results.", "structure": {"cell": {"a": 8.78}, "sites": [["Cs", "2a", 0, 0, 0], ["Rb", "8c", 0.25, 0.25, 0.25], ["Zn", "6b", 0, 0.5, 0.5], ["F", "12d", 0.25, 0, 0.5], ["F", "12e", 0.2936, 0, 0]], "relaxed_in": "r²SCAN", "starting_structure": "a calculated one from the Alexandria database"}, "values": {"band_gap_eV": 0.0, "gap_of_one_spin_eV": 7.16}, "ground_state": {"method": "r²SCAN", "program": "dft", "energy_above_hull_meV_per_atom": 80, "band_gap_eV": 0.0, "magnetic_order": "ferromagnetic", "kind_of_order_is_decided_in_this_method": false}, "notes_on_the_results": {"notes": ["It is a half-metal in HSE06: the majority spin has a gap of 7.16 eV, with the Fermi level about 0.5 eV above the gap's lower edge.", "In r²SCAN it is a half-metal too.", "The remaining notes are on the crystal's structure and ground state.", "The ground state's Fermi level lies about 0.3 eV below a gap of about 5.3 eV, with 1 hole between them for every 20 atoms. A functional without exact exchange, or a high symmetry, can spread out a carrier that the real crystal traps."]}, "run_times": {"this_property": ["HSE06 single point with band energies (20 atoms, 4×4×4 k-mesh, bands at 4 k-points, spin-polarised): 87 s on 16 vCPUs (Intel Xeon)."]}}